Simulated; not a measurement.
{"series": "Rh(CH2CHCH2)* → Rh* + CH2CHCH2* on MnP-type RhSi(011)", "what_changes": "the layer that covers the face", "about": "These values are gathered from the members' own records, and the series may have further members that aren't given here. A pair of members is compared in the methods that have both. The methods disagree on it if two put it in opposite orders, each by more than any stated margin, and it's otherwise too close to tell if one is within that margin. Signs are counted likewise. A percentage is null where the mean size is within the margin. Agreement between methods doesn't show that they're right.", "quantities": [{"quantity": "the top above the reactants, in eV", "methods_and_checks": ["Plane-wave PAW DFT. rev-vdW-DF2 made the structures and vibrations, from starts that learned potentials proposed, and r²SCAN+rVV10, optB88-vdW and RPBE are single points on those structures. optB88-vdW is close kin to rev-vdW-DF2, so their agreement shows little. RPBE has no dispersion, so it binds large fragments too weakly, to the slab and to each other. A star marks what is adsorbed. Energies are electronic, with no zero-point energy unless they say so. PET-MAD ran with D3 dispersion. A covered cell keeps its whole layer, and no barrier to getting through that is counted. Against 15 barriers of small molecules on Ru, Rh, Ir and NiAl, derived from measurements (three are those of functionals that match molecular beams, one of them RPBE), the mean absolute error was 0.41 eV (46% of the mean size) in rev-vdW-DF2, 0.50 (55%) in r²SCAN+rVV10, 0.35 (39%) in optB88-vdW and 0.16 (18%) in RPBE. On average rev-vdW-DF2 put the 7 from the gas 0.56 eV (77%) too low, the 5 splittings on the surface 0.29 eV (31%) too low and the 3 recombinations 0.28 eV (22%) too high. In rev-vdW-DF2, 29 differences between them of over 0.2 eV (0.87 on average) were 58% off, and 86% had the right sign. So rev-vdW-DF2 missed our pass mark (0.2 eV and 25%, with differences under 50% off and 85% right in sign). RPBE met it. Trends between faces are barely tested. No measured case had a halogen, a precursor or a large ligand, or was on Mo or a silicide. That check is of clean faces. Among spectators only two values were checked, water's binding among O on Ru and CO's barrier to burning among O on Rh (with 0.44 of a layer, against the measured 0.5), and the mean absolute error was 0.18 eV (20% of the mean size) in rev-vdW-DF2, 0.33 (37%) in r²SCAN+rVV10, 0.18 (21%) in optB88-vdW and 0.27 (30%) in RPBE. These are too few for a pass."], "members": [{"member": "none", "note": "In DFT a rough band between a minimum of the reactants and one of the products showed no saddle above both, so the top is the highest minimum on it.", "rev-vdW-DF2": 1.04, "r²SCAN+rVV10": 1.14, "optB88-vdW": 0.99, "RPBE": 1.18}, {"member": "Si*, 24 in the cell, or 15.2 a nm²", "note": "Its own record lists doubts.", "rev-vdW-DF2": 0.49, "r²SCAN+rVV10": 0.82, "optB88-vdW": 0.41, "RPBE": 0.3}], "agreement": {"margin": 0.05, "all methods but RPBE": {"on_each_member's_sign": {"agree": 2, "disagree": 0}, "on_each_pair's_order": {"agree": 1, "disagree": 0}}, "all methods": {"on_each_member's_sign": {"agree": 2, "disagree": 0}, "on_each_pair's_order": {"agree": 1, "disagree": 0}}, "r²SCAN+rVV10 against rev-vdW-DF2": {"on_each_member's_sign": {"agree": 2, "disagree": 0}, "on_each_pair's_order": {"agree": 1, "disagree": 0}, "mean_difference": 0.215, "mean_absolute_difference_as_percent_of_the_mean_size": 28.1, "mean_absolute_difference_in_changes_between_members_as_percent_of_their_mean_size": 41.8}, "optB88-vdW against rev-vdW-DF2": {"on_each_member's_sign": {"agree": 2, "disagree": 0}, "on_each_pair's_order": {"agree": 1, "disagree": 0}, "mean_difference": -0.065, "mean_absolute_difference_as_percent_of_the_mean_size": 8.5, "mean_absolute_difference_in_changes_between_members_as_percent_of_their_mean_size": 5.5}, "RPBE against rev-vdW-DF2": {"on_each_member's_sign": {"agree": 2, "disagree": 0}, "on_each_pair's_order": {"agree": 1, "disagree": 0}, "mean_difference": -0.025, "mean_absolute_difference_as_percent_of_the_mean_size": 21.6, "mean_absolute_difference_in_changes_between_members_as_percent_of_their_mean_size": 60.0}}}]}